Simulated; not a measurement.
{"formula": "Pd9In2Te", "space_group": "P4/mmm", "property": "plasma frequency and Fermi velocity", "method": {"name": "r²SCAN", "program": "The DFT code and BoltzTraP2 26.3.1", "known_error": "In our tests on 28 metals, its plasma frequencies missed the measured ones by 13% in the median and were mostly too high, most of all in the magnets Fe and FeSn, at 1.7 and 2.6 times the measured."}, "notes": ["BoltzTraP2 interpolated the bands from 4488 irreducible k-points. The sums over the Fermi surface are at 300 K, without spin–orbit coupling. The plasma frequency is Drude's, unscreened. All electrons are taken to have one mean free path λ, which isn't calculated. Correlations that make electrons heavier are left out."], "values": {"plasma_frequency_eV": 2.81, "rms_fermi_velocity_1e5_m_per_s": 3.25, "resistivity_times_mean_free_path_1e-16_ohm_m2": 24.7, "lowest_plasma_frequency_eV": 2.37, "highest_plasma_frequency_eV": 3.0, "resistivity_times_mean_free_path_along_best_axis_1e-16_ohm_m2": 21.4, "resistivity_times_mean_free_path_along_worst_axis_1e-16_ohm_m2": 35.7}, "structure": {"cell": {"a": 4.004, "c": 12.109}, "sites": [["Pd", "1a", 0, 0, 0], ["Pd", "2e", 0, 0.5, 0.5], ["Pd", "2g", 0, 0, 0.3325], ["Pd", "4i", 0, 0.5, 0.168], ["In", "2h", 0.5, 0.5, 0.3376], ["Te", "1c", 0.5, 0.5, 0]], "relaxed_in": "r²SCAN", "starting_structure": "a calculated one from the Alexandria database"}, "ground_state": {"method": "r²SCAN", "program": "dft", "energy_above_hull_meV_per_atom": 39, "magnetic_order": "none"}, "notes_on_the_results": {"notes": ["The plasma frequency is 3.00 eV in the ab plane and 2.37 along c, with a root mean square of 2.81. On their own k-mesh, these sums have 0.46 states per eV and atom at the Fermi level.", "The resistivity times λ is 21.4 × 10⁻¹⁶ Ω m² in the ab plane and 35.7 along c, with a harmonic mean of 24.7."]}, "run_times": {"this_property": ["r²SCAN single point with band energies (12 atoms, 256 k-points, bands at 50 k-points): 22 s on 4 vCPUs (AMD EPYC).", "r²SCAN single point with band energies, 17 runs (12 atoms, 256 k-points): from 14 s (bands at 115 k-points) to 33 s (bands at 320 k-points) on 16 vCPUs (AMD EPYC), summing to 6.8 min.", "BoltzTraP2, band interpolation and Boltzmann transport, 5 runs (12 atoms): from 4 s (9 bands, 50 irreducible k-points) to 21 s (9 bands, 1,734 irreducible k-points) on 4 vCPUs (Intel Xeon), summing to 40 s.", "BoltzTraP2, band interpolation and Boltzmann transport (12 atoms, 9 bands, 4,488 irreducible k-points): 2.5 min on 32 vCPUs (AMD EPYC).", "Together these used 3.2 vCPU-hours."]}}